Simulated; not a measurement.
{"material": "amorphous Sc₀.₉P₀.₁O₁.₆ on GaN", "family": "amorphous insulators on GaN and silicon carbide", "design": {"channel": "GaN", "host": "Sc", "guest": "P", "share": 0.1, "nitrogen": 0}, "what": "one periodic stack of amorphous Sc₀.₉P₀.₁O₁.₆ and GaN(0001), with two interfaces", "formula": "Ga120Sc38H18N120O76P4", "method": "Quenched from the melt with the learned potential PET-MAD, and partly relaxed in r²SCAN with the channel's inner planes held. The barriers use this stack's line-up, HSE06 edges for the channel, and dielectric-dependent PBE0 edges for the vibrating glass. The channel is two mirrored halves, whose backs are capped with hydrogen and face each other across a gap.", "check_against_measurements": {"summary": "Barriers for holes were compared with 18 photoemission values from three groups, mostly of simple oxides on GaN. A change of insulator within one group's values was 0.63 eV off, against 1.03 eV for predicting no change, but among the metal oxides alone it was hardly better than predicting no change. Barriers for electrons failed the same check (1.6 eV off, no better than no change), and oxynitrides, the interface's own dipole and the other properties are unchecked.", "properties": {"barrier for holes": {"bar": "missed, with an error in a change of 0.63 eV, where 0.5 was allowed and predicting no change gives 1.03", "least_change_taken_as_resolved": "0.65 eV"}}, "failed": {"barrier for electrons": "an error in a change of 1.63 eV, against a bar of 0.50 and 1.60 for predicting no change"}}, "known_limit": "Against 12 measured cases on GaN and SiC, ten of this method's conduction edges were within about 0.8 eV, as often high as low. MgO's was about 3 eV too low, and that of an oxide of Al and Ti 1.5 eV too high. So a change in the barrier for electrons between insulators was no better than predicting none.", "caveats": ["By our own rule, a cell is partly crystallised if its cations' strongest Bragg peak is over half a perfect crystal's. Glassy ones have 0.15 to 0.4 of it, and some lie between.", "The hybrid's gaps of these glasses can miss those of real films by about 2 eV either way. Silica's is 9.9 eV against a measured 8.9 (Afanas'ev and Stesmans, 2000), and MgO's barriers on GaN are 2.3 eV for holes and 0.1 for electrons, against a measured 1.2 and 2.8 (Supardan and colleagues, 2019)."], "quench_ps": 13.8, "partly_crystallised": false, "strongest_bragg_peak_of_the_cations": 0.261, "barriers_ev": {"electrons": 2.256, "holes": 0.946}, "r2scan_gap_at_one_k_point_ev": 2.416, "largest_force_left_ev_angstrom": 0.095, "structure_from_learned_potential": {"lattice_angstrom": [[9.567, 5.524, 0.0], [-9.567, 5.524, 0.0], [0.0, 0.0, 46.875]], "sites_fractional": [["Ga", 0.0006, 0.5013, 0.598], ["Ga", 0.1685, 0.8355, 0.5914], ["Ga", 0.0034, 0.0059, 0.5981], ["Ga", 0.1722, 0.3361, 0.598], ["Ga", 0.3393, 0.6701, 0.5983], ["Ga", 0.3339, 0.1712, 0.6], ["Ga", 0.5025, 0.5026, 0.5996], ["Ga", 0.6685, 0.8357, 0.5978], ["Ga", 0.5075, 0.0049, 0.5984], ["Ga", 0.6699, 0.3354, 0.5999], ["Ga", 0.8347, 0.665, 0.5995], ["Ga", 0.8349, 0.169, 0.5977], ["N", 0.1699, 0.6686, 0.5849], ["N", 0.3368, 0.004, 0.5859], ["N", 0.1694, 0.1688, 0.5843], ["N", 0.337, 0.5028, 0.5845], ["N", 0.5029, 0.8368, 0.584], ["N", 0.5025, 0.3346, 0.5856], ["N", 0.6699, 0.6676, 0.5853], ["N", 0.8357, 0.0024, 0.5845], ["N", 0.6697, 0.1719, 0.5842], ["N", 0.8343, 0.5013, 0.5849], ["N", 0.0003, 0.8346, 0.5849], ["N", 0.0049, 0.3367, 0.5846], ["Ga", 0.1672, 0.665, 0.5424], ["Ga", 0.336, 0.0029, 0.5428], ["Ga", 0.1673, 0.1672, 0.543], ["Ga", 0.3341, 0.5, 0.5432], ["Ga", 0.5006, 0.8338, 0.5429], ["Ga", 0.5008, 0.3339, 0.5439], ["Ga", 0.6666, 0.6663, 0.5435], ["Ga", 0.8333, 0.0004, 0.543], ["Ga", 0.6675, 0.1681, 0.543], ["Ga", 0.8327, 0.4997, 0.5433], ["Ga", 0.9979, 0.8332, 0.5425], ["Ga", 0.0007, 0.3334, 0.5432], ["N", 0.0, 0.5, 0.5295], ["N", 0.1667, 0.8333, 0.5295], ["N", 0.0, 0.0, 0.5295], ["N", 0.1667, 0.3333, 0.5295], ["N", 0.3333, 0.6667, 0.5295], ["N", 0.3333, 0.1667, 0.5295], ["N", 0.5, 0.5, 0.5295], ["N", 0.6667, 0.8333, 0.5295], ["N", 0.5, 0.0, 0.5295], ["N", 0.6667, 0.3333, 0.5295], ["N", 0.8333, 0.6667, 0.5295], ["N", 0.8333, 0.1667, 0.5295], ["Ga", 0.0, 0.5, 0.4877], ["Ga", 0.1667, 0.8333, 0.4877], ["Ga", 0.0, 0.0, 0.4877], ["Ga", 0.1667, 0.3333, 0.4877], ["Ga", 0.3333, 0.6667, 0.4877], ["Ga", 0.3333, 0.1667, 0.4877], ["Ga", 0.5, 0.5, 0.4877], ["Ga", 0.6667, 0.8333, 0.4877], ["Ga", 0.5, 0.0, 0.4877], ["Ga", 0.6667, 0.3333, 0.4877], ["Ga", 0.8333, 0.6667, 0.4877], ["Ga", 0.8333, 0.1667, 0.4877], ["N", 0.1667, 0.6667, 0.4741], ["N", 0.3333, 1.0, 0.4741], ["N", 0.1667, 0.1667, 0.4741], ["N", 0.3333, 0.5, 0.4741], ["N", 0.5, 0.8333, 0.4741], ["N", 0.5, 0.3333, 0.4741], ["N", 0.6667, 0.6667, 0.4741], ["N", 0.8333, 1.0, 0.4741], ["N", 0.6667, 0.1667, 0.4741], ["N", 0.8333, 0.5, 0.4741], ["N", 0.0, 0.8333, 0.4741], ["N", 1.0, 0.3333, 0.4741], ["Ga", 0.1667, 0.6667, 0.4323], ["Ga", 0.3333, 1.0, 0.4323], ["Ga", 0.1667, 0.1667, 0.4323], ["Ga", 0.3333, 0.5, 0.4323], ["Ga", 0.5, 0.8333, 0.4323], ["Ga", 0.5, 0.3333, 0.4323], ["Ga", 0.6667, 0.6667, 0.4323], ["Ga", 0.8333, 1.0, 0.4323], ["Ga", 0.6667, 0.1667, 0.4323], ["Ga", 0.8333, 0.5, 0.4323], ["Ga", 0.0, 0.8333, 0.4323], ["Ga", 1.0, 0.3333, 0.4323], ["N", 0.0, 0.5, 0.4187], ["N", 0.1667, 0.8333, 0.4187], ["N", 0.0, 0.0, 0.4187], ["N", 0.1667, 0.3333, 0.4187], ["N", 0.3333, 0.6667, 0.4187], ["N", 0.3333, 0.1667, 0.4187], ["N", 0.5, 0.5, 0.4187], ["N", 0.6667, 0.8333, 0.4187], ["N", 0.5, 0.0, 0.4187], ["N", 0.6667, 0.3333, 0.4187], ["N", 0.8333, 0.6667, 0.4187], ["N", 0.8333, 0.1667, 0.4187], ["Ga", 0.0, 0.5, 0.3769], ["Ga", 0.1667, 0.8333, 0.3769], ["Ga", 0.0, 0.0, 0.3769], ["Ga", 0.1667, 0.3333, 0.3769], ["Ga", 0.3333, 0.6667, 0.3769], ["Ga", 0.3333, 0.1667, 0.3769], ["Ga", 0.5, 0.5, 0.3769], ["Ga", 0.6667, 0.8333, 0.3769], ["Ga", 0.5, 0.0, 0.3769], ["Ga", 0.6667, 0.3333, 0.3769], ["Ga", 0.8333, 0.6667, 0.3769], ["Ga", 0.8333, 0.1667, 0.3769], ["N", 0.1667, 0.6667, 0.3633], ["N", 0.3333, 1.0, 0.3633], ["N", 0.1667, 0.1667, 0.3633], ["N", 0.3333, 0.5, 0.3633], ["N", 0.5, 0.8333, 0.3633], ["N", 0.5, 0.3333, 0.3633], ["N", 0.6667, 0.6667, 0.3633], ["N", 0.8333, 1.0, 0.3633], ["N", 0.6667, 0.1667, 0.3633], ["N", 0.8333, 0.5, 0.3633], ["N", 0.0, 0.8333, 0.3633], ["N", 1.0, 0.3333, 0.3633], ["H", 0.3333, 1.0, 0.3415], ["H", 0.1667, 0.1667, 0.3415], ["H", 0.3333, 0.5, 0.3415], ["H", 0.5, 0.8333, 0.3415], ["H", 0.6667, 0.6667, 0.3415], ["H", 0.6667, 0.1667, 0.3415], ["H", 0.8333, 0.5, 0.3415], ["H", 0.0, 0.8333, 0.3415], ["H", 1.0, 0.3333, 0.3415], ["Ga", 0.0002, 0.5017, 0.998], ["Ga", 0.1634, 0.8371, 0.0004], ["Ga", 0.0003, 0.9994, 0.0003], ["Ga", 0.1687, 0.3322, 0.9999], ["Ga", 0.3314, 0.6631, 0.0013], ["Ga", 0.3316, 0.1661, 0.9999], ["Ga", 0.5038, 0.5031, 0.9994], ["Ga", 0.665, 0.831, 0.002], ["Ga", 0.4878, 0.9846, 0.9969], ["Ga", 0.6654, 0.3312, 0.0064], ["Ga", 0.8336, 0.6676, 0.9974], ["Ga", 0.8343, 0.1671, 0.9993], ["N", 0.1649, 0.6682, 0.013], ["N", 0.3345, 0.0005, 0.0131], ["N", 0.166, 0.1663, 0.0143], ["N", 0.3346, 0.4985, 0.0139], ["N", 0.4972, 0.8311, 0.0144], ["N", 0.4994, 0.3332, 0.0138], ["N", 0.6692, 0.6654, 0.014], ["N", 0.8333, 0.0014, 0.0139], ["N", 0.6589, 0.1579, 0.011], ["N", 0.833, 0.4983, 0.0133], ["N", 0.996, 0.8321, 0.0144], ["N", 0.0007, 0.3353, 0.0129], ["Ga", 0.1662, 0.6669, 0.055], ["Ga", 0.3338, 1.0, 0.0549], ["Ga", 0.1662, 0.1665, 0.0555], ["Ga", 0.3335, 0.4997, 0.0554], ["Ga", 0.4996, 0.8334, 0.0556], ["Ga", 0.4983, 0.3335, 0.056], ["Ga", 0.6676, 0.6663, 0.0552], ["Ga", 0.8341, 0.0003, 0.0553], ["Ga", 0.6654, 0.1633, 0.0552], ["Ga", 0.8355, 0.5022, 0.0555], ["Ga", 0.9992, 0.8332, 0.0554], ["Ga", 0.0006, 0.3341, 0.0548], ["N", 0.0, 0.5, 0.0691], ["N", 0.1667, 0.8333, 0.0691], ["N", 0.0, 0.0, 0.0691], ["N", 0.1667, 0.3333, 0.0691], ["N", 0.3333, 0.6667, 0.0691], ["N", 0.3333, 0.1667, 0.0691], ["N", 0.5, 0.5, 0.0691], ["N", 0.6667, 0.8333, 0.0691], ["N", 0.5, 0.0, 0.0691], ["N", 0.6667, 0.3333, 0.0691], ["N", 0.8333, 0.6667, 0.0691], ["N", 0.8333, 0.1667, 0.0691], ["Ga", 0.0, 0.5, 0.1108], ["Ga", 0.1667, 0.8333, 0.1108], ["Ga", 0.0, 0.0, 0.1108], ["Ga", 0.1667, 0.3333, 0.1108], ["Ga", 0.3333, 0.6667, 0.1108], ["Ga", 0.3333, 0.1667, 0.1108], ["Ga", 0.5, 0.5, 0.1108], ["Ga", 0.6667, 0.8333, 0.1108], ["Ga", 0.5, 0.0, 0.1108], ["Ga", 0.6667, 0.3333, 0.1108], ["Ga", 0.8333, 0.6667, 0.1108], ["Ga", 0.8333, 0.1667, 0.1108], ["N", 0.1667, 0.6667, 0.1245], ["N", 0.3333, 1.0, 0.1245], ["N", 0.1667, 0.1667, 0.1245], ["N", 0.3333, 0.5, 0.1245], ["N", 0.5, 0.8333, 0.1245], ["N", 0.5, 0.3333, 0.1245], ["N", 0.6667, 0.6667, 0.1245], ["N", 0.8333, 1.0, 0.1245], ["N", 0.6667, 0.1667, 0.1245], ["N", 0.8333, 0.5, 0.1245], ["N", 0.0, 0.8333, 0.1245], ["N", 1.0, 0.3333, 0.1245], ["Ga", 0.1667, 0.6667, 0.1662], ["Ga", 0.3333, 1.0, 0.1662], ["Ga", 0.1667, 0.1667, 0.1662], ["Ga", 0.3333, 0.5, 0.1662], ["Ga", 0.5, 0.8333, 0.1662], ["Ga", 0.5, 0.3333, 0.1662], ["Ga", 0.6667, 0.6667, 0.1662], ["Ga", 0.8333, 1.0, 0.1662], ["Ga", 0.6667, 0.1667, 0.1662], ["Ga", 0.8333, 0.5, 0.1662], ["Ga", 0.0, 0.8333, 0.1662], ["Ga", 1.0, 0.3333, 0.1662], ["N", 0.0, 0.5, 0.1799], ["N", 0.1667, 0.8333, 0.1799], ["N", 0.0, 0.0, 0.1799], ["N", 0.1667, 0.3333, 0.1799], ["N", 0.3333, 0.6667, 0.1799], ["N", 0.3333, 0.1667, 0.1799], ["N", 0.5, 0.5, 0.1799], ["N", 0.6667, 0.8333, 0.1799], ["N", 0.5, 0.0, 0.1799], ["N", 0.6667, 0.3333, 0.1799], ["N", 0.8333, 0.6667, 0.1799], ["N", 0.8333, 0.1667, 0.1799], ["Ga", 0.0, 0.5, 0.2216], ["Ga", 0.1667, 0.8333, 0.2216], ["Ga", 0.0, 0.0, 0.2216], ["Ga", 0.1667, 0.3333, 0.2216], ["Ga", 0.3333, 0.6667, 0.2216], ["Ga", 0.3333, 0.1667, 0.2216], ["Ga", 0.5, 0.5, 0.2216], ["Ga", 0.6667, 0.8333, 0.2216], ["Ga", 0.5, 0.0, 0.2216], ["Ga", 0.6667, 0.3333, 0.2216], ["Ga", 0.8333, 0.6667, 0.2216], ["Ga", 0.8333, 0.1667, 0.2216], ["N", 0.1667, 0.6667, 0.2353], ["N", 0.3333, 1.0, 0.2353], ["N", 0.1667, 0.1667, 0.2353], ["N", 0.3333, 0.5, 0.2353], ["N", 0.5, 0.8333, 0.2353], ["N", 0.5, 0.3333, 0.2353], ["N", 0.6667, 0.6667, 0.2353], ["N", 0.8333, 1.0, 0.2353], ["N", 0.6667, 0.1667, 0.2353], ["N", 0.8333, 0.5, 0.2353], ["N", 0.0, 0.8333, 0.2353], ["N", 1.0, 0.3333, 0.2353], ["H", 0.3333, 1.0, 0.257], ["H", 0.1667, 0.1667, 0.257], ["H", 0.3333, 0.5, 0.257], ["H", 0.5, 0.8333, 0.257], ["H", 0.6667, 0.6667, 0.257], ["H", 0.6667, 0.1667, 0.257], ["H", 0.8333, 0.5, 0.257], ["H", 0.0, 0.8333, 0.257], ["H", 1.0, 0.3333, 0.257], ["O", 0.0709, 0.0039, 0.7908], ["Sc", 0.521, 0.8522, 0.6596], ["Sc", 0.6874, 0.1751, 0.6628], ["Sc", 0.4295, 0.9392, 0.7636], ["O", 0.3253, 0.1821, 0.639], ["O", 0.9799, 0.646, 0.7944], ["O", 0.9928, 0.5895, 0.858], ["O", 0.3927, 0.5985, 0.7927], ["O", 0.354, 0.0371, 0.7908], ["O", 0.7518, 0.8273, 0.9129], ["Sc", 0.342, 0.5155, 0.6617], ["Sc", 0.2849, 0.2331, 0.8673], ["Sc", 0.0459, 0.7784, 0.8649], ["O", 0.3233, 0.1774, 0.9614], ["O", 0.4356, 0.688, 0.69], ["O", 0.0025, 0.0091, 0.9607], ["O", 0.7569, 0.3047, 0.8058], ["O", 0.2322, 0.024, 0.6916], ["O", 0.6755, 0.4803, 0.6903], ["P", 0.6905, 0.295, 0.7759], ["O", 0.8555, 0.6599, 0.9595], ["O", 0.0858, 0.5571, 0.7367], ["O", 0.8281, 0.0249, 0.8553], ["O", 0.2336, 0.3821, 0.8631], ["O", 0.6628, 0.8344, 0.9635], ["Sc", 0.5798, 0.682, 0.9328], ["O", 0.2065, 0.4052, 0.7442], ["O", 0.4953, 0.1576, 0.6826], ["O", 0.5699, 0.3254, 0.7782], ["O", 0.1662, 0.4931, 0.6857], ["O", 0.6759, 0.8357, 0.6371], ["Sc", 0.0335, 0.3658, 0.7191], ["O", 0.361, 0.6774, 0.6369], ["O", 0.5116, 0.5049, 0.9605], ["O", 0.9551, 0.942, 0.6911], ["Sc", 0.5438, 0.7475, 0.727], ["O", 0.0983, 0.4206, 0.9036], ["O", 0.5707, 0.8869, 0.7791], ["Sc", 0.2359, 0.5946, 0.7692], ["O", 0.8511, 0.673, 0.6392], ["O", 0.0873, 0.1054, 0.8601], ["O", 0.6387, 0.1433, 0.7649], ["O", 0.343, 0.3414, 0.6866], ["O", 0.4659, 0.775, 0.9176], ["O", 0.5501, 0.9899, 0.8329], ["Sc", 0.8574, 0.0446, 0.7049], ["Sc", 0.298, 0.566, 0.8887], ["P", 0.3686, 0.783, 0.9404], ["O", 0.8457, 0.1736, 0.9601], ["O", 0.6712, 0.3403, 0.64], ["P", 0.6908, 0.6015, 0.709], ["O", 0.9142, 0.303, 0.8486], ["O", 0.7313, 0.906, 0.7348], ["O", 0.0437, 0.6901, 0.6892], ["O", 0.4901, 0.4902, 0.6389], ["O", 0.8817, 0.0955, 0.7994], ["O", 0.3574, 0.6512, 0.849], ["Sc", 0.8351, 0.8311, 0.656], ["O", 0.9451, 0.1193, 0.9097], ["Sc", 0.0219, 0.6963, 0.9386], ["O", 0.2952, 0.7832, 0.7919], ["Sc", 0.2624, 0.4694, 0.823], ["Sc", 0.3927, 0.0272, 0.8327], ["O", 0.0314, 0.2152, 0.6872], ["Sc", 0.3459, 0.3521, 0.9384], ["Sc", 0.8811, 0.5307, 0.666], ["O", 0.3419, 0.6635, 0.9619], ["O", 0.2769, 0.1909, 0.9084], ["O", 0.0076, 0.0027, 0.6372], ["O", 0.1778, 0.3382, 0.6379], ["O", 0.0979, 0.8165, 0.7486], ["Sc", 0.0994, 0.1934, 0.7723], ["Sc", 0.3529, 0.3712, 0.7287], ["O", 0.4359, 0.9232, 0.9574], ["Sc", 0.9659, 0.9997, 0.8265], ["Sc", 0.0108, 0.3433, 0.6566], ["Sc", 0.83, 0.9939, 0.9429], ["O", 0.2302, 0.2879, 0.8047], ["O", 0.8671, 0.3482, 0.6852], ["Sc", 0.7651, 0.1272, 0.8314], ["O", 0.3677, 0.7508, 0.7382], ["O", 0.6942, 0.7169, 0.6904], ["Sc", 0.1359, 0.8559, 0.7926], ["O", 0.5391, 0.0148, 0.6366], ["O", 0.0053, 0.5057, 0.9584], ["Sc", 0.9531, 0.4801, 0.8239], ["O", 0.5596, 0.5559, 0.729], ["O", 0.682, 0.0104, 0.6844], ["O", 0.9079, 0.828, 0.8501], ["O", 0.1498, 0.861, 0.9619], ["Sc", 0.1647, 0.0216, 0.9371], ["O", 0.4053, 0.2105, 0.8375], ["O", 0.195, 0.8911, 0.837], ["Sc", 0.1544, 0.147, 0.6652], ["Sc", 0.4965, 0.3335, 0.6603], ["Sc", 0.2318, 0.6826, 0.7024], ["Sc", 0.9462, 0.6062, 0.7537], ["Sc", 0.3695, 0.2257, 0.7927], ["O", 0.8014, 0.3968, 0.7553], ["Sc", 0.0197, 0.2523, 0.8755], ["O", 0.826, 0.6621, 0.7268], ["O", 0.9986, 0.5051, 0.637], ["O", 0.1801, 0.3432, 0.9602], ["Sc", 0.0188, 0.3442, 0.9411], ["Sc", 0.7553, 0.0397, 0.7659], ["O", 0.842, 0.1925, 0.6363], ["P", 0.3736, 0.025, 0.6961], ["O", 0.276, 0.2103, 0.7535], ["O", 0.4222, 0.5129, 0.9088], ["O", 0.2343, 0.7428, 0.9237], ["O", 0.0432, 0.8536, 0.9064], ["Sc", 0.0504, 0.8487, 0.7102], ["O", 0.3995, 0.0242, 0.7278], ["O", 0.3566, 0.8884, 0.6829], ["Sc", 0.4528, 0.7812, 0.815], ["O", 0.9337, 0.176, 0.7413], ["O", 0.1098, 0.476, 0.8023], ["Sc", 0.897, 0.935, 0.8853]]}, "structure_after_r2scan": {"lattice_angstrom": [[9.567, 5.524, 0.0], [-9.567, 5.524, 0.0], [0.0, 0.0, 46.875]], "sites_fractional": [["Ga", 1.0, 0.5004, 0.5983], ["Ga", 0.1683, 0.8348, 0.5922], ["Ga", 0.0029, 0.0048, 0.5982], ["Ga", 0.1717, 0.3353, 0.5985], ["Ga", 0.3392, 0.669, 0.5992], ["Ga", 0.3327, 0.17, 0.6004], ["Ga", 0.5014, 0.5014, 0.6003], ["Ga", 0.6678, 0.835, 0.5984], ["Ga", 0.5067, 0.0029, 0.599], ["Ga", 0.6687, 0.3344, 0.6002], ["Ga", 0.8341, 0.6636, 0.5994], ["Ga", 0.834, 0.168, 0.5979], ["N", 0.1699, 0.6679, 0.5853], ["N", 0.3366, 0.0033, 0.5861], ["N", 0.1689, 0.1683, 0.5844], ["N", 0.3366, 0.5021, 0.5849], ["N", 0.5022, 0.8353, 0.5844], ["N", 0.5016, 0.334, 0.5859], ["N", 0.6689, 0.6667, 0.5856], ["N", 0.835, 0.0015, 0.5846], ["N", 0.6685, 0.1707, 0.5844], ["N", 0.8336, 0.4998, 0.5849], ["N", 0.0001, 0.8336, 0.5849], ["N", 0.0044, 0.3359, 0.5848], ["Ga", 0.1674, 0.665, 0.5428], ["Ga", 0.336, 0.0028, 0.5432], ["Ga", 0.1673, 0.1674, 0.5433], ["Ga", 0.3341, 0.5, 0.5436], ["Ga", 0.5005, 0.8336, 0.5433], ["Ga", 0.5007, 0.3339, 0.5442], ["Ga", 0.6663, 0.6661, 0.5438], ["Ga", 0.8331, 0.0003, 0.5433], ["Ga", 0.6672, 0.168, 0.5433], ["Ga", 0.8325, 0.4994, 0.5435], ["Ga", 0.998, 0.8331, 0.5427], ["Ga", 0.0008, 0.3333, 0.5434], ["N", 0.0, 0.5, 0.5295], ["N", 0.1667, 0.8333, 0.5295], ["N", 0.0, 0.0, 0.5295], ["N", 0.1667, 0.3333, 0.5295], ["N", 0.3333, 0.6667, 0.5295], ["N", 0.3333, 0.1667, 0.5295], ["N", 0.5, 0.5, 0.5295], ["N", 0.6667, 0.8333, 0.5295], ["N", 0.5, 0.0, 0.5295], ["N", 0.6667, 0.3333, 0.5295], ["N", 0.8333, 0.6667, 0.5295], ["N", 0.8333, 0.1667, 0.5295], ["Ga", 0.0, 0.5, 0.4877], ["Ga", 0.1667, 0.8333, 0.4877], ["Ga", 0.0, 0.0, 0.4877], ["Ga", 0.1667, 0.3333, 0.4877], ["Ga", 0.3333, 0.6667, 0.4877], ["Ga", 0.3333, 0.1667, 0.4877], ["Ga", 0.5, 0.5, 0.4877], ["Ga", 0.6667, 0.8333, 0.4877], ["Ga", 0.5, 0.0, 0.4877], ["Ga", 0.6667, 0.3333, 0.4877], ["Ga", 0.8333, 0.6667, 0.4877], ["Ga", 0.8333, 0.1667, 0.4877], ["N", 0.1667, 0.6667, 0.4741], ["N", 0.3333, 1.0, 0.4741], ["N", 0.1667, 0.1667, 0.4741], ["N", 0.3333, 0.5, 0.4741], ["N", 0.5, 0.8333, 0.4741], ["N", 0.5, 0.3333, 0.4741], ["N", 0.6667, 0.6667, 0.4741], ["N", 0.8333, 1.0, 0.4741], ["N", 0.6667, 0.1667, 0.4741], ["N", 0.8333, 0.5, 0.4741], ["N", 0.0, 0.8333, 0.4741], ["N", 1.0, 0.3333, 0.4741], ["Ga", 0.1667, 0.6667, 0.4323], ["Ga", 0.3333, 1.0, 0.4323], ["Ga", 0.1667, 0.1667, 0.4323], ["Ga", 0.3333, 0.5, 0.4323], ["Ga", 0.5, 0.8333, 0.4323], ["Ga", 0.5, 0.3333, 0.4323], ["Ga", 0.6667, 0.6667, 0.4323], ["Ga", 0.8333, 1.0, 0.4323], ["Ga", 0.6667, 0.1667, 0.4323], ["Ga", 0.8333, 0.5, 0.4323], ["Ga", 0.0, 0.8333, 0.4323], ["Ga", 1.0, 0.3333, 0.4323], ["N", 0.0, 0.5, 0.4187], ["N", 0.1667, 0.8333, 0.4187], ["N", 0.0, 0.0, 0.4187], ["N", 0.1667, 0.3333, 0.4187], ["N", 0.3333, 0.6667, 0.4187], ["N", 0.3333, 0.1667, 0.4187], ["N", 0.5, 0.5, 0.4187], ["N", 0.6667, 0.8333, 0.4187], ["N", 0.5, 0.0, 0.4187], ["N", 0.6667, 0.3333, 0.4187], ["N", 0.8333, 0.6667, 0.4187], ["N", 0.8333, 0.1667, 0.4187], ["Ga", 0.0, 0.5, 0.3769], ["Ga", 0.1667, 0.8333, 0.3769], ["Ga", 0.0, 0.0, 0.3769], ["Ga", 0.1667, 0.3333, 0.3769], ["Ga", 0.3333, 0.6667, 0.3769], ["Ga", 0.3333, 0.1667, 0.3769], ["Ga", 0.5, 0.5, 0.3769], ["Ga", 0.6667, 0.8333, 0.3769], ["Ga", 0.5, 0.0, 0.3769], ["Ga", 0.6667, 0.3333, 0.3769], ["Ga", 0.8333, 0.6667, 0.3769], ["Ga", 0.8333, 0.1667, 0.3769], ["N", 0.1667, 0.6667, 0.3633], ["N", 0.3333, 1.0, 0.3633], ["N", 0.1667, 0.1667, 0.3633], ["N", 0.3333, 0.5, 0.3633], ["N", 0.5, 0.8333, 0.3633], ["N", 0.5, 0.3333, 0.3633], ["N", 0.6667, 0.6667, 0.3633], ["N", 0.8333, 1.0, 0.3633], ["N", 0.6667, 0.1667, 0.3633], ["N", 0.8333, 0.5, 0.3633], ["N", 0.0, 0.8333, 0.3633], ["N", 1.0, 0.3333, 0.3633], ["H", 0.3333, 1.0, 0.3415], ["H", 0.1667, 0.1667, 0.3415], ["H", 0.3333, 0.5, 0.3415], ["H", 0.5, 0.8333, 0.3415], ["H", 0.6667, 0.6667, 0.3415], ["H", 0.6667, 0.1667, 0.3415], ["H", 0.8333, 0.5, 0.3415], ["H", 0.0, 0.8333, 0.3415], ["H", 1.0, 0.3333, 0.3415], ["Ga", 0.9993, 0.501, 0.998], ["Ga", 0.1624, 0.8373, 0.0001], ["Ga", 0.999, 0.9991, 0.0002], ["Ga", 0.1674, 0.332, 0.9998], ["Ga", 0.3313, 0.6634, 0.001], ["Ga", 0.3302, 0.1656, 0.9996], ["Ga", 0.5028, 0.503, 0.9993], ["Ga", 0.6638, 0.831, 0.0023], ["Ga", 0.4864, 0.9843, 0.9973], ["Ga", 0.6646, 0.3315, 0.0062], ["Ga", 0.8332, 0.6672, 0.9977], ["Ga", 0.8331, 0.1669, 0.9995], ["N", 0.1648, 0.6684, 0.0127], ["N", 0.3332, 0.0006, 0.0132], ["N", 0.165, 0.1661, 0.0142], ["N", 0.3336, 0.4986, 0.0138], ["N", 0.4959, 0.8308, 0.0146], ["N", 0.4983, 0.333, 0.0137], ["N", 0.6683, 0.6652, 0.014], ["N", 0.8325, 0.0013, 0.014], ["N", 0.658, 0.1581, 0.0113], ["N", 0.8327, 0.498, 0.0135], ["N", 0.9955, 0.8324, 0.0145], ["N", 0.0, 0.335, 0.013], ["Ga", 0.1663, 0.6671, 0.0547], ["Ga", 0.3335, 0.0, 0.0549], ["Ga", 0.166, 0.1665, 0.0553], ["Ga", 0.3333, 0.4997, 0.0552], ["Ga", 0.4993, 0.8333, 0.0556], ["Ga", 0.498, 0.3335, 0.0558], ["Ga", 0.6676, 0.6662, 0.0552], ["Ga", 0.8341, 0.0003, 0.0553], ["Ga", 0.6651, 0.1632, 0.0551], ["Ga", 0.8354, 0.5021, 0.0555], ["Ga", 0.9991, 0.8333, 0.0553], ["Ga", 0.0007, 0.3342, 0.0547], ["N", 0.0, 0.5, 0.0691], ["N", 0.1667, 0.8333, 0.0691], ["N", 0.0, 0.0, 0.0691], ["N", 0.1667, 0.3333, 0.0691], ["N", 0.3333, 0.6667, 0.0691], ["N", 0.3333, 0.1667, 0.0691], ["N", 0.5, 0.5, 0.0691], ["N", 0.6667, 0.8333, 0.0691], ["N", 0.5, 0.0, 0.0691], ["N", 0.6667, 0.3333, 0.0691], ["N", 0.8333, 0.6667, 0.0691], ["N", 0.8333, 0.1667, 0.0691], ["Ga", 0.0, 0.5, 0.1108], ["Ga", 0.1667, 0.8333, 0.1108], ["Ga", 0.0, 0.0, 0.1108], ["Ga", 0.1667, 0.3333, 0.1108], ["Ga", 0.3333, 0.6667, 0.1108], ["Ga", 0.3333, 0.1667, 0.1108], ["Ga", 0.5, 0.5, 0.1108], ["Ga", 0.6667, 0.8333, 0.1108], ["Ga", 0.5, 0.0, 0.1108], ["Ga", 0.6667, 0.3333, 0.1108], ["Ga", 0.8333, 0.6667, 0.1108], ["Ga", 0.8333, 0.1667, 0.1108], ["N", 0.1667, 0.6667, 0.1245], ["N", 0.3333, 1.0, 0.1245], ["N", 0.1667, 0.1667, 0.1245], ["N", 0.3333, 0.5, 0.1245], ["N", 0.5, 0.8333, 0.1245], ["N", 0.5, 0.3333, 0.1245], ["N", 0.6667, 0.6667, 0.1245], ["N", 0.8333, 1.0, 0.1245], ["N", 0.6667, 0.1667, 0.1245], ["N", 0.8333, 0.5, 0.1245], ["N", 0.0, 0.8333, 0.1245], ["N", 1.0, 0.3333, 0.1245], ["Ga", 0.1667, 0.6667, 0.1662], ["Ga", 0.3333, 1.0, 0.1662], ["Ga", 0.1667, 0.1667, 0.1662], ["Ga", 0.3333, 0.5, 0.1662], ["Ga", 0.5, 0.8333, 0.1662], ["Ga", 0.5, 0.3333, 0.1662], ["Ga", 0.6667, 0.6667, 0.1662], ["Ga", 0.8333, 1.0, 0.1662], ["Ga", 0.6667, 0.1667, 0.1662], ["Ga", 0.8333, 0.5, 0.1662], ["Ga", 0.0, 0.8333, 0.1662], ["Ga", 1.0, 0.3333, 0.1662], ["N", 0.0, 0.5, 0.1799], ["N", 0.1667, 0.8333, 0.1799], ["N", 0.0, 0.0, 0.1799], ["N", 0.1667, 0.3333, 0.1799], ["N", 0.3333, 0.6667, 0.1799], ["N", 0.3333, 0.1667, 0.1799], ["N", 0.5, 0.5, 0.1799], ["N", 0.6667, 0.8333, 0.1799], ["N", 0.5, 0.0, 0.1799], ["N", 0.6667, 0.3333, 0.1799], ["N", 0.8333, 0.6667, 0.1799], ["N", 0.8333, 0.1667, 0.1799], ["Ga", 0.0, 0.5, 0.2216], ["Ga", 0.1667, 0.8333, 0.2216], ["Ga", 0.0, 0.0, 0.2216], ["Ga", 0.1667, 0.3333, 0.2216], ["Ga", 0.3333, 0.6667, 0.2216], ["Ga", 0.3333, 0.1667, 0.2216], ["Ga", 0.5, 0.5, 0.2216], ["Ga", 0.6667, 0.8333, 0.2216], ["Ga", 0.5, 0.0, 0.2216], ["Ga", 0.6667, 0.3333, 0.2216], ["Ga", 0.8333, 0.6667, 0.2216], ["Ga", 0.8333, 0.1667, 0.2216], ["N", 0.1667, 0.6667, 0.2353], ["N", 0.3333, 1.0, 0.2353], ["N", 0.1667, 0.1667, 0.2353], ["N", 0.3333, 0.5, 0.2353], ["N", 0.5, 0.8333, 0.2353], ["N", 0.5, 0.3333, 0.2353], ["N", 0.6667, 0.6667, 0.2353], ["N", 0.8333, 1.0, 0.2353], ["N", 0.6667, 0.1667, 0.2353], ["N", 0.8333, 0.5, 0.2353], ["N", 0.0, 0.8333, 0.2353], ["N", 1.0, 0.3333, 0.2353], ["H", 0.3333, 1.0, 0.257], ["H", 0.1667, 0.1667, 0.257], ["H", 0.3333, 0.5, 0.257], ["H", 0.5, 0.8333, 0.257], ["H", 0.6667, 0.6667, 0.257], ["H", 0.6667, 0.1667, 0.257], ["H", 0.8333, 0.5, 0.257], ["H", 0.0, 0.8333, 0.257], ["H", 1.0, 0.3333, 0.257], ["O", 0.0584, 0.9932, 0.7908], ["Sc", 0.5186, 0.8474, 0.6613], ["Sc", 0.6829, 0.1713, 0.6628], ["Sc", 0.4115, 0.9269, 0.7631], ["O", 0.3215, 0.179, 0.6392], ["O", 0.9666, 0.6314, 0.7942], ["O", 0.9773, 0.5802, 0.8588], ["O", 0.3789, 0.5834, 0.7905], ["O", 0.3347, 0.0209, 0.7905], ["O", 0.7455, 0.8226, 0.9137], ["Sc", 0.3405, 0.5135, 0.6633], ["Sc", 0.2737, 0.2203, 0.8668], ["Sc", 0.0315, 0.7698, 0.8652], ["O", 0.3193, 0.1757, 0.9612], ["O", 0.4315, 0.6846, 0.6922], ["O", 0.9978, 0.0075, 0.9608], ["O", 0.7449, 0.2972, 0.8068], ["O", 0.2259, 0.0173, 0.6917], ["O", 0.6676, 0.4716, 0.6916], ["P", 0.6757, 0.2827, 0.7771], ["O", 0.8549, 0.6574, 0.96], ["O", 0.068, 0.5417, 0.7366], ["O", 0.8173, 0.0193, 0.8556], ["O", 0.2275, 0.3738, 0.8627], ["O", 0.6591, 0.8345, 0.964], ["Sc", 0.5709, 0.681, 0.9334], ["O", 0.1938, 0.3937, 0.7445], ["O", 0.4889, 0.1513, 0.6824], ["O", 0.5534, 0.31, 0.7796], ["O", 0.1612, 0.4863, 0.686], ["O", 0.675, 0.8351, 0.6375], ["Sc", 0.023, 0.3554, 0.7186], ["O", 0.3606, 0.6744, 0.6378], ["O", 0.5078, 0.5031, 0.9606], ["O", 0.9528, 0.9377, 0.6908], ["Sc", 0.5286, 0.7411, 0.7328], ["O", 0.0924, 0.4148, 0.903], ["O", 0.5524, 0.8614, 0.7737], ["Sc", 0.2157, 0.5825, 0.7693], ["O", 0.8485, 0.6683, 0.6389], ["O", 0.0752, 0.0958, 0.8605], ["O", 0.6245, 0.1289, 0.7674], ["O", 0.3379, 0.3365, 0.6874], ["O", 0.4673, 0.7843, 0.9175], ["O", 0.5401, 0.9738, 0.8296], ["Sc", 0.8496, 0.0348, 0.7047], ["Sc", 0.2895, 0.5547, 0.8872], ["P", 0.3678, 0.7844, 0.9404], ["O", 0.8432, 0.1721, 0.9605], ["O", 0.6683, 0.339, 0.6403], ["P", 0.6839, 0.5975, 0.7088], ["O", 0.905, 0.295, 0.8486], ["O", 0.7241, 0.8941, 0.7341], ["O", 0.0355, 0.6836, 0.6894], ["O", 0.4865, 0.4863, 0.6394], ["O", 0.8634, 0.0806, 0.7994], ["O", 0.3518, 0.6413, 0.8475], ["Sc", 0.8331, 0.826, 0.6558], ["O", 0.9381, 0.1146, 0.9098], ["Sc", 0.0204, 0.6952, 0.9387], ["O", 0.2851, 0.7722, 0.7929], ["Sc", 0.2525, 0.4575, 0.8221], ["Sc", 0.3781, 0.0064, 0.8317], ["O", 0.024, 0.208, 0.6872], ["Sc", 0.3417, 0.3499, 0.9383], ["Sc", 0.8739, 0.5241, 0.6658], ["O", 0.348, 0.6653, 0.9615], ["O", 0.2674, 0.1881, 0.9083], ["O", 0.0057, 0.9995, 0.6371], ["O", 0.1754, 0.3365, 0.6381], ["O", 0.0899, 0.8034, 0.749], ["Sc", 0.0888, 0.1849, 0.7714], ["Sc", 0.3459, 0.3664, 0.7295], ["O", 0.4311, 0.9229, 0.9581], ["Sc", 0.9543, 0.9922, 0.8263], ["Sc", 0.0079, 0.3393, 0.6565], ["Sc", 0.8243, 0.9912, 0.943], ["O", 0.2142, 0.2728, 0.8051], ["O", 0.8632, 0.3445, 0.685], ["Sc", 0.7543, 0.1196, 0.831], ["O", 0.3429, 0.7397, 0.7387], ["O", 0.6932, 0.7089, 0.6886], ["Sc", 0.1194, 0.8419, 0.7926], ["O", 0.5351, 0.0087, 0.6371], ["O", 0.0046, 0.5031, 0.9586], ["Sc", 0.9407, 0.4713, 0.8246], ["O", 0.5537, 0.5547, 0.729], ["O", 0.678, 0.0103, 0.6849], ["O", 0.8943, 0.8205, 0.8501], ["O", 0.1463, 0.8613, 0.962], ["Sc", 0.1585, 0.0198, 0.9368], ["O", 0.3895, 0.1888, 0.8376], ["O", 0.18, 0.8766, 0.8372], ["Sc", 0.1488, 0.1398, 0.6659], ["Sc", 0.4917, 0.3297, 0.661], ["Sc", 0.2217, 0.6752, 0.7024], ["Sc", 0.9301, 0.5921, 0.7534], ["Sc", 0.352, 0.2085, 0.7932], ["O", 0.7831, 0.3829, 0.7559], ["Sc", 0.0113, 0.245, 0.8752], ["O", 0.8185, 0.659, 0.7271], ["O", 0.9954, 0.5015, 0.6371], ["O", 0.1755, 0.3408, 0.9602], ["Sc", 0.0138, 0.3404, 0.9407], ["Sc", 0.7432, 0.0283, 0.765], ["O", 0.8381, 0.1892, 0.6363], ["P", 0.3677, 0.0196, 0.6961], ["O", 0.2646, 0.2012, 0.7535], ["O", 0.4148, 0.5129, 0.9094], ["O", 0.2309, 0.7409, 0.9247], ["O", 0.0384, 0.8489, 0.9066], ["Sc", 0.0423, 0.8408, 0.7107], ["O", 0.3951, 0.0217, 0.7278], ["O", 0.3506, 0.8825, 0.6833], ["Sc", 0.4455, 0.7668, 0.8132], ["O", 0.9225, 0.1645, 0.7414], ["O", 0.0978, 0.465, 0.8031], ["Sc", 0.8853, 0.9298, 0.885]]}, "definitions": "The barrier for holes is the channel's valence edge less the insulator's, and that for electrons is the insulator's conduction edge less the channel's. By our own rule, the glass's valence edge passes over one filled level for every 20 anions, which in oxides usually puts it 0.2 to 0.7 eV under the highest, and with nitrogen can put it further. Its conduction edge passes over up to as many empty levels that are spread over fewer than ten atoms.", "run_times": ["r²SCAN and HSE06 on the channel's crystal (4 atoms): 11 s on 16 vCPUs (Intel Xeon).", "melt, quench and vibrations of the glass with PET-MAD, 6 runs (104 atoms): 1,807 to 1,919 s each on 4 vCPUs (AMD EPYC).", "r²SCAN relaxation of the glass in the DFT code, 6 runs (104 atoms): 83 to 301 s each on 16 vCPUs (AMD EPYC, Intel Xeon).", "levels of the glass in the DFT code, once with HSE06 and twice with dielectric-dependent PBE0, 6 runs (104 atoms): 237 to 452 s each on 16 vCPUs (AMD EPYC, Intel Xeon).", "melt and quench of the insulator on the channel with PET-MAD, 10 runs (286 atoms): 876 to 4,459 s each on 16 vCPUs (AMD EPYC, Intel Xeon).", "r²SCAN relaxation of the stack in the DFT code, 10 runs (376 atoms): 408 to 824 s each on 16 vCPUs (AMD EPYC, Intel Xeon)."]}